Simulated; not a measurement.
{"formula": "Na3In3TeS8", "space_group": "R-3m", "property": "orbital make-up of the electronic states", "method": {"name": "r²SCAN, with Löwdin's projections of the states", "program": "our DFT code", "known_error": "In our tests on 61 crystals, our DFT code and VASP agreed within 0.05 eV on a centre and 1 point on a share nine times in ten, but another choice of orbitals often changes a share by 10 to 60% of itself, and typically moves a centre by 0.1 eV, or by 0.3 for an early metal's d and 0.7 for a metal's p."}, "notes": ["Our DFT code projects the states on free atoms' orbitals, made orthogonal by Löwdin's method, and our own script averages over energy, so counts and shares are approximate.", "A shell's centre is the mean energy of the middle 80% of its filled states, over all its element's atoms, and its marks are the means around their 10% and 90% points. Its count includes its share of the bonds, so a formally empty shell has one too.", "Energies are from the valence-band top, and states are counted down to −17 eV. A shell may have gaps between its marks, so its centre is a mean and needn't be a level. Weight in a distant band can pull a mark far out, and the centre too.", "The shares of the highest filled and the lowest empty state are means over any states that are degenerate with them. Those within 0.3 eV can differ, since a flatter band nearby can outweigh that state.", "The rest of the states lies in shells that aren't named, such as most elements' outer s, or in no orbital, as between the atoms. Most metals' empty p shells aren't projected on, so their neighbours' counts and shares take in part of that weight.", "These states are calculated without spin–orbit coupling, which would split In 5p and Te 5p.", "The remaining notes are on the crystal's structure and ground state.", "The gap in r²SCAN is typically 20 to 30% too narrow, by our tests."], "values": {"filled_shells": {"In 5s": {"electrons_per_atom": 0.9, "centre_eV": -6.33, "lower_mark_eV": -13.0, "upper_mark_eV": -4.7}, "In 5p": {"electrons_per_atom": 1.6, "centre_eV": null, "lower_mark_eV": null, "upper_mark_eV": -2.2}, "Te 5s": {"electrons_per_atom": 2.0, "centre_eV": -10.85, "lower_mark_eV": -14.6, "upper_mark_eV": -1.0}, "Te 5p": {"electrons_per_atom": 3.0, "centre_eV": null, "lower_mark_eV": null, "upper_mark_eV": -3.1}, "S 3p": {"electrons_per_atom": 4.8, "centre_eV": -2.48, "lower_mark_eV": -5.2, "upper_mark_eV": -1.0}}, "shares_within_0.3_eV_of_the_valence_band_top_percent": {"S 3p": 82, "Te 5s": 15, "In 5p": 1, "the rest": 2}, "shares_within_0.3_eV_of_the_conduction_band_bottom_percent": {"In 5s": 41, "S 3p": 28, "Te 5p": 6, "In 5p": 2, "the rest": 22}, "shares_of_the_highest_filled_state_percent": {"S 3p": 83, "Te 5s": 15, "In 5p": 1, "the rest": 1}, "shares_of_the_lowest_empty_state_percent": {"In 5s": 48, "S 3p": 25, "the rest": 27}}, "structure": {"cell": {"a": 7.623, "c": 20.149}, "sites": [["Na", "9d", 0.5, 0, 0.5], ["In", "9e", 0.5, 0, 0], ["Te", "3a", 0, 0, 0], ["S", "6c", 0, 0, 0.2612], ["S", "18h", 0.165, 0.835, 0.5926]], "relaxed_in": "r²SCAN", "starting_structure": "a calculated one from the Alexandria database"}, "ground_state": {"method": "r²SCAN", "program": "our DFT code", "energy_above_hull_meV_per_atom": 20, "magnetic_order": "none"}, "notes_on_the_results": {"notes": ["Part of In 5p lies far down, among the s bands, which pull its lower mark down to −13.3 eV, and can pull its centre too, which comes out at −6.56 eV, so neither is given as a value.", "Part of Te 5p lies far down, among the s bands, which pull its lower mark down to −11.6 eV, and can pull its centre too, which comes out at −5.19 eV, so neither is given as a value."]}, "run_times": {"this_property": ["Our DFT code, r²SCAN single point with density of states (15 atoms, 4×4×4 k-mesh, 9×9×9 k-mesh for the density of states): 20 s on 16 vCPUs (Intel Xeon)."]}}